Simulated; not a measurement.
{"formula": "Na2CaSbH", "space_group": "P4/mmm", "property": "relaxed structure and formation energy", "method": {"name": "r²SCAN", "program": "dft", "known_error": "On compounds other than oxides and halides in our tests, it missed measured formation enthalpies by 0.06 eV per atom and volumes by 1.6% on average. Its competing phases and elements may have used any of our builds. Put on one zero, their energies agreed within 0.13 meV per atom in nine of ten, but about one magnetic run in fifty ended in another state."}, "notes": ["A learned potential took the relaxation's first steps, and DFT finished it. No distortion of lower symmetry was looked for, except any that an order of spins or orbitals brings, so the crystal may be unstable against one.", "The values with spin–orbit coupling rest on a further run, with no atom moved. All the others leave it out.", "The hull is built from a list of measured and predicted phases of these elements, in the same method. Most of those were relaxed by a learned potential and then loosely by DFT, which in a few left the potential's cell as it was.", "The formation energy leaves out zero-point energy, which matters with so much hydrogen.", "The formation energy is relative to bcc Na, fcc Ca, rhombohedral Sb and H₂ molecules.", "Our list of phases has no other structure of this formula, so none was compared.", "With spin–orbit coupling a gap in r²SCAN is usually too narrow, so it needn't be nearer the real one than the gap without."], "caution": "Some of these results are doubtful; see the notes after them.", "structure": {"cell": {"a": 4.638, "c": 5.025}, "sites": [["Na", "2e", 0, 0.5, 0.5], ["Ca", "1a", 0, 0, 0], ["Sb", "1c", 0.5, 0.5, 0], ["H", "1b", 0, 0, 0.5]], "relaxed_in": "r²SCAN", "before_relaxation": {"source": "a calculated one from the Alexandria database", "space_group": "P4/mmm", "cell": {"a": 4.66, "c": 5.053}, "sites": [["Na", "2e", 0, 0.5, 0.5], ["Ca", "1a", 0, 0, 0], ["Sb", "1c", 0.5, 0.5, 0], ["H", "1b", 0, 0, 0.5]]}}, "values": {"formation_energy_eV_per_atom": -0.709, "energy_above_hull_meV_per_atom": 20, "cohesive_energy_eV_per_atom": 2.53, "band_gap_eV": 0.92, "gap_is_direct": false, "least_direct_gap_eV": 1.79, "density_g_per_cm3": 3.21, "volume_Å3_per_atom": 21.62, "magnetic_order": "none", "formation_energy_with_spin_orbit_eV_per_atom": -0.708, "band_gap_with_spin_orbit_eV": 0.75, "least_direct_gap_with_spin_orbit_eV": 1.6, "dimensions_of_bonding": 3, "is_polar": false, "nearest_neighbours_Å": {"Na–H": 2.32, "Ca–H": 2.51, "Ca–Sb": 3.28}, "neighbours": {"Na": "2 H at 2.32 Å (180° apart), 4 Na at 3.28 Å, 4 Ca at 3.42 Å and 4 Sb at 3.42 Å", "Ca": "2 H at 2.51 Å (180° apart) and 4 Sb at 3.28 Å", "Sb": "4 Ca at 3.28 Å and 8 Na at 3.42 Å [cuboctahedron]", "H": "4 Na at 2.32 Å and 2 Ca at 2.51 Å [HNa₄Ca₂ octahedron]"}, "lowest_mixture_of_other_formulas": [{"formula": "Na3Sb", "space_group": "P6_3/mmc", "share_of_atoms": 0.533, "formation_energy_eV_per_atom": -0.577, "structure_is_from": "the Materials Project"}, {"formula": "CaH2", "space_group": "Pnma", "share_of_atoms": 0.267, "formation_energy_eV_per_atom": -0.673, "structure_is_from": "the Materials Project"}, {"formula": "Ca5Sb3H", "space_group": "Pnma", "share_of_atoms": 0.2, "formation_energy_eV_per_atom": -1.207, "structure_is_from": "our own calculations"}], "energy_above_that_mixture_meV_per_atom": 20}, "notes_on_the_results": {"notes": ["No moments survive from a start with parallel spins.", "The band gap is indirect, from M to A. The least direct gap lies at Z.", "Without spin–orbit coupling, a narrow gap in r²SCAN of a compound of Sb, Te, Hg or Tl can be too wide as well as too narrow."]}, "run_times": {"relaxation_and_ground_state": ["The learned potential PET-MAD, first guess at the structure, which DFT may not use (5 atoms): 17 s on 4 vCPUs (AMD EPYC).", "r²SCAN single point, 3 runs (5 atoms): from 4 s (54 k-points) to 7 s (5×5×5 k-mesh, spin-polarised) on 4 vCPUs (Intel Xeon), summing to 17 s.", "r²SCAN relaxation (5 atoms, 5×5×5 k-mesh, 4 steps): 7 s on 4 vCPUs (Intel Xeon).", "r²SCAN single point with band energies, 2 runs (5 atoms, 5×5×5 k-mesh): 6 s (bands at 26 k-points) and 8 s (bands at 79 k-points) on 4 vCPUs (Intel Xeon).", "r²SCAN+SOC single point with band energies (5 atoms, 54 k-points, bands at 10 k-points): 9 s on 4 vCPUs (Intel Xeon).", "r²SCAN+SOC single point with band energies (5 atoms, 54 k-points, with a search for the band edges over many further k-points): 8 s on 16 vCPUs (Intel Xeon).", "Together these used 6.4 vCPU-minutes."]}}